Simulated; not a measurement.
{"formula": "Zr2Co21B6", "space_group": "Fm-3m", "property": "phonon-limited electrical resistivity", "method": {"name": "An attempt at harmonic phonons and their coupling to each spin's electrons by linear response in PBEsol, without spin–orbit coupling, and then at the Boltzmann equation with the spins held as they came out, whose result our own script scales to the converged plasma energies", "program": "dft"}, "notes": ["Magnons and disorder of the spins are left out. They add to the resistivity and mix the two spins' currents, the more so the nearer the ordering temperature is, which isn't calculated here.", "These numbers are for spins that are held in order, which can itself make directions differ. If the real crystal orders only below 300 K, or not at all, then at 300 K its current isn't polarised, and any disordered moments may scatter more than the phonons do.", "It's in PBEsol since we don't run r²SCAN's linear response on magnets.", "The remaining notes are on the crystal's structure and ground state.", "r²SCAN puts the magnetic metals Cr, Fe and Co too low in energy beside many of their compounds, so one that has been made can seem unstable, most of all where that element is among its competing phases.", "r²SCAN can give a metal moments that are too large, or that the real one lacks, and can choose the wrong order."], "caution": "Some of these results are doubtful; see the notes after them.", "values": {"resistivity_300K_microohm_cm": null}, "structure": {"cell": {"a": 10.542}, "sites": [["Zr", "8c", 0.25, 0.25, 0.25], ["Co", "4a", 0, 0, 0], ["Co", "32f", 0.3865, 0.3865, 0.3865], ["Co", "48h", 0, 0.1717, 0.1717], ["B", "24e", 0.2704, 0, 0]], "relaxed_in": "r²SCAN", "starting_structure": "a measured one from the Crystallography Open Database"}, "ground_state": {"method": "r²SCAN", "program": "dft", "energy_above_hull_meV_per_atom": 55, "magnetic_order": "ferromagnetic"}, "notes_on_the_results": {"notes": ["No value is given. Its Fermi surface has features that are too fine for the mesh. There were 2 runs, in which the phonons' mesh, the k-points and the Fermi surface's mesh stood for supercells of the following widths. At 15, 30 and 89 Å, the Fermi surface wasn't well resolved. At 15, 30 and 118 Å, the same happened. No larger mesh was tried, by our limits on a calculation's memory and time.", "The run's numbers follow all the same. They may be far off.", "The DFT code relaxed the crystal again in PBEsol, starting from the ground state's magnetic order, where its volume is 3.1% smaller. The moments within its atoms' spheres are 33% below the ground state's, and its net moment is 19.01 μB per formula unit, against the ground state's 27.46. Linear response gave its harmonic phonons and their coupling to each spin's electrons, on a mesh that stands for a supercell 15 Å wide.", "With the spins held as they came out, the Boltzmann equation gives a perfect crystal 28.0 μΩ cm from phonons at 300 K. The mean free path, weighted by the current, is 11.2 nm.", "Carriers, in PBEsol: those of the majority spin have a plasma energy of 2.13 eV and 0.16 states per eV per atom, with λ = 0.12 and λ_tr = 0.13. Those of the minority have a plasma energy of 1.46 eV and 0.63 states per eV per atom, with λ = 0.44 and λ_tr = 0.46. λ_tr counts each collision by how much it turns the current.", "By Ziman's formula, each spin's conductivity goes as its plasma energy squared over λ_tr. If only phonons scatter, and no collision flips a spin, the current's spin polarisation is then +78%.", "By Drude's formula, the resistivity is scaled from the plasma energies on the Fermi surface's mesh to the converged ones. On half as many points along each axis of that mesh, it differs by 4%. For any spin that carries much of the current, the full mesh's density of states is within 3% of the converged one. These numbers are from the run at 15, 30 and 118 Å."], "on_the_method": {"known_error": "It leaves out magnons and disorder of the spins, and in our tests it gave 0.24 to 0.79 times the measured resistivities of seven magnets that are ordered at 300 K, and Fe's current a polarisation of 21%, against 77% measured in a film (arXiv:2412.20531). Those runs had passed the checks that this one failed."}}, "run_times": {"this_property": ["PBEsol single point (29 atoms, 3×3×3 k-mesh, spin-polarised): 13 s on 4 vCPUs (Intel Xeon).", "PBEsol single point (29 atoms, 7×7×7 k-mesh, spin-polarised): 16 s on 16 vCPUs (Intel Xeon).", "PBEsol relaxation (29 atoms, 5×5×5 k-mesh, spin-polarised, 7 steps): 9 s on 16 vCPUs (AMD EPYC).", "PBEsol DFPT electron–phonon coupling with its ground state and Boltzmann resistivity, 2 runs (29 atoms, 4×4×4 k-mesh, 2×2×2 q-mesh, spin-polarised): 11 h (12×12×12 fine k- and q-mesh) and 13 h (16×16×16 fine k- and q-mesh) on 60 vCPUs.", "Together these used 1409 vCPU-hours."]}}